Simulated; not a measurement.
{"material": "amorphous Si₈₄Sr₁₆ oxynitride with 73% N", "nominal_atomic_percent": {"N": 41.91, "O": 15.5, "Si": 35.78, "Sr": 6.81}, "how_its_cells_were_made": "The learned potential PET-MAD-S 1.6 cooled 6 melts of about 101 atoms (starting temperature 3600 to 4100 K) at 79 to 90 K/ps, with its pressure corrected to DFT's, to 45% of their starting temperature, and then to 300 K in a few ps. VASP, in r²SCAN+rVV10 without spin, then relaxed each glass's atoms and volume at 0 K. Springs kept the hot anions from pairing. So fast a quench leaves more disorder than a real glass has, and the composition may really crystallise or unmix.", "cell": "Number 1 of 6. One cell's values scatter about the glass's.", "atoms_in_the_cell": {"N": 42, "O": 16, "Si": 36, "Sr": 7}, "structure": {"method": "A learned potential's quench, last relaxed in r²SCAN+rVV10 by our DFT code.", "cubic_cell_side_angstrom": 10.817, "positions_angstrom": {"N": [[1.36, 10.71, 2.69], [0.4, 7.15, 9.18], [8.05, 0.39, 10.39], [5.81, 9.63, 5.82], [10.02, 9.55, 9.61], [3.6, 7.97, 4.78], [3.68, 6.56, 10.78], [10.36, 10.54, 1.19], [9.6, 8.13, 7.06], [1.57, 0.4, 10.42], [8.19, 3.63, 9.72], [2.82, 1.81, 4.35], [1.32, 8.2, 0.89], [3.88, 1.52, 0.71], [2.56, 5.39, 8.7], [8.12, 5.52, 7.37], [4.03, 10.44, 3.12], [1.76, 5.85, 4.03], [8.38, 7.34, 9.49], [7.76, 2.69, 1.16], [2.23, 10.23, 5.47], [0.9, 2.37, 1.47], [5.78, 6.19, 8.84], [8.12, 8.88, 1.1], [5.79, 10.34, 0.85], [3.24, 9.56, 0.68], [6.07, 1.78, 9.8], [6.14, 8.7, 3.22], [5.94, 9.82, 8.82], [0.67, 5.92, 6.69], [6.73, 6.99, 5.41], [1.12, 5.51, 0.48], [5.67, 4.4, 0.2], [0.9, 1.74, 6.48], [8.42, 9.19, 4.72], [3.78, 7.48, 2.45], [9.48, 6.29, 4.84], [7.08, 2.92, 7.26], [4.29, 3.08, 8.59], [2.63, 3.97, 6.31], [2.53, 7.85, 7.29], [3.0, 3.61, 10.8]], "O": [[5.41, 0.96, 7.17], [1.15, 10.3, 7.94], [9.78, 7.14, 0.81], [7.48, 0.28, 2.65], [7.99, 10.54, 7.11], [0.74, 8.15, 5.18], [8.08, 5.52, 1.08], [9.65, 1.68, 3.01], [9.76, 3.41, 7.46], [4.44, 5.45, 4.19], [6.36, 7.07, 0.51], [0.65, 3.66, 4.83], [1.47, 3.04, 8.65], [10.27, 10.56, 5.94], [7.36, 2.58, 3.88], [10.33, 1.32, 8.79]], "Si": [[6.37, 10.79, 10.1], [3.06, 7.86, 0.97], [8.15, 6.28, 5.82], [6.82, 8.67, 4.87], [5.75, 2.3, 8.08], [7.33, 6.5, 8.51], [3.27, 6.49, 3.8], [7.4, 4.22, 0.38], [2.52, 5.22, 10.46], [0.35, 0.01, 9.31], [2.55, 0.22, 3.89], [1.45, 9.99, 0.96], [7.75, 2.04, 10.37], [4.39, 8.77, 3.46], [6.88, 9.7, 1.99], [10.53, 7.09, 5.91], [2.31, 8.51, 5.75], [1.9, 2.66, 5.4], [9.83, 8.06, 8.78], [0.12, 1.05, 2.11], [6.3, 10.31, 7.25], [4.23, 10.78, 1.33], [0.43, 6.96, 0.1], [0.21, 2.47, 7.89], [9.12, 10.03, 0.19], [8.11, 7.23, 0.42], [5.31, 6.1, 10.47], [4.58, 2.94, 10.46], [1.44, 5.02, 5.44], [1.58, 6.62, 8.0], [2.21, 2.11, 0.47], [8.01, 1.83, 2.62], [9.0, 9.56, 6.21], [8.23, 3.87, 8.0], [0.98, 0.06, 6.42], [2.81, 3.83, 8.04]], "Sr": [[3.41, 9.66, 8.88], [8.97, 1.91, 5.58], [4.59, 6.24, 6.59], [0.13, 4.51, 2.46], [10.25, 8.58, 3.02], [6.25, 6.0, 2.92], [5.33, 1.36, 4.71]]}}, "density": {"method": "The volume that VASP's r²SCAN+rVV10 gave after the learned potential's quench.", "known_error": "It was 4% from the measured density (root mean square) in 45 oxide glasses and dense films.", "g_per_cm3": 3.24}, "thermal_conductivity": {"method": "Calculated by the harmonic theory of Allen and Feldman, in r²SCAN+rVV10 without spin, by our plane-wave PAW DFT code. That relaxed the cell's atoms again at its volume, to 0.003 eV/Å, and found its force constants by perturbation theory, at 500 eV and Γ. They were interpolated to 4×4×4 wavevectors, with the long-ranged forces of the Born charges. A mode's diffusivity sums its couplings to the others by the heat flux, and we gave that sum's delta function a Gaussian's standard deviation of 1.6 meV, which is four spacings of the lower half of the modes. The modes have Bose–Einstein statistics, and the structure is frozen at every temperature. Anharmonicity, the long free paths of sound waves, any electrons' heat and a film's interfaces are left out.", "known_error": "It usually reads low, and it failed its check on films. For about 55 bulk oxide glasses at room temperature, it gave a median 0.8 of the measured value, and 0.65 to 1.1 for eight in ten. About a quarter of those were measured as diffusivities, which we multiplied by our own heat capacities. For 19 oxide and nitride films the median was 0.8 too, but that range was 0.5 to 1.6, and it predicted the changes between one laboratory's films no better than assuming none. In–Zn and In–Ga–Zn oxides read 0.45 to 0.75, and no oxide of Hf or Zr could be checked. Other temperatures are nearly unchecked, and the cold values can be much lower still, as Si₃N₄'s was at 100 K.", "at_300_k_w_per_m_k": 0.984, "along_x_y_and_z_at_300_k_w_per_m_k": [1.06, 1.06, 0.84], "by_temperature_w_per_m_k": {"100 K": 0.381, "150 K": 0.597, "200 K": 0.763, "250 K": 0.889, "300 K": 0.984, "400 K": 1.11, "500 K": 1.19, "600 K": 1.25}}, "dielectric_response": {"method": "Perturbation theory in r²SCAN+rVV10 by our DFT code, on a shifted 2×2×2 mesh, with the ions' part from the harmonic modes at Γ. One soft mode can dominate that part in a cell.", "known_error": "These weren't themselves checked against measurements. In 356 oxide cells both constants were a median 2% above those of a method in VASP, whose static constant erred by about 25% against measured oxides. That one was 1.6 to 1.8 times too high for five of nine films with much La or Zr, and only 0.4 to 0.6 of the four highest measured constants, those of Nb₂O₅, SrTa₂O₆, LaLuO₃ and a bismuth borate.", "electronic_dielectric_constant": 3.6, "static_dielectric_constant": 8.5, "mean_born_charges_e": {"N": -2.34, "O": -2.0, "Si": 3.13, "Sr": 2.54}}, "run_times": ["r²SCAN+rVV10 relaxation, perturbation theory with a field and Allen–Feldman sums in our DFT code (101 atoms): 419 s on 16 vCPUs (AMD EPYC)."]}